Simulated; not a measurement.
{"formula": "Sc2Rh5SnB2", "space_group": "P4/mbm", "property": "electric field gradients and quadrupole couplings", "method": {"name": "r²SCAN", "program": "dft", "known_error": "In our tests on 74 crystals, 83 quadrupole couplings of various elements lay typically 10% from the measured ones, and within 25% four times in five, though small ones can be far off."}, "notes": ["The gradients are for atoms at rest. Vzz is the tensor's principal value of largest size. A coupling is the size of eQVzz/h, for the isotope's tabulated quadrupole moment Q (Stone, IAEA, INDC(NDS)-0833, 2021). A site's number counts its element's sites in the structure's order.", "Spin–orbit coupling is left out, which can move the gradients at and beside Sn. In our tests it moved some heavy elements' by next to nothing, and Bi's in Bi₂Se₃ by over half."], "caution": "Some of these results are doubtful; see the notes after them.", "values": {"sites": {"Sc": {"Vzz_1e21_V_per_m2": -1.4, "asymmetry": 0.13, "isotope": "45Sc", "quadrupole_coupling_size_MHz": 7.47, "highest_NQR_line_MHz": 1.6}, "Rh1": {"Vzz_1e21_V_per_m2": -7.87, "asymmetry": 0.1}, "Rh2": {"Vzz_1e21_V_per_m2": -3.65, "asymmetry": 0.32}, "Sn": {"Vzz_1e21_V_per_m2": 10.6, "asymmetry": 0.0}, "B": {"Vzz_1e21_V_per_m2": -0.52, "asymmetry": 0.51, "Vzz_axis": "along c", "isotope": "11B", "quadrupole_coupling_size_MHz": 0.514, "highest_NQR_line_MHz": 0.268}}}, "structure": {"cell": {"a": 9.308, "c": 3.187}, "sites": [["Sc", "4g", 0.1744, 0.6744, 0], ["Rh", "2c", 0, 0.5, 0.5], ["Rh", "8j", 0.0721, 0.2226, 0.5], ["Sn", "2a", 0, 0, 0], ["B", "4g", 0.378, 0.878, 0]], "relaxed_in": "r²SCAN", "starting_structure": "a calculated one from the Alexandria database"}, "ground_state": {"method": "r²SCAN", "program": "dft", "energy_above_hull_meV_per_atom": 0, "magnetic_order": "none"}, "notes_on_the_results": {"notes": ["By Löwdin's projections, B's p orbital along the axis of Vzz holds 0.89 electrons, and the two across it 0.86 each on average. These counts move charge from anions to cations, so they compare only between sites with like neighbours, and to about 0.03 electron. In our tests an imbalance of under 0.2 electron followed the gradient poorly.", "At Sc, Rh1, Rh2 and Sn, a coarser mesh of k-points may change the gradient by up to a quarter, or by 0.04 × 10²¹ V/m² where it is small."]}, "run_times": {"this_property": ["r²SCAN single point with electric field gradients, 2 runs (20 atoms): 11 s (324 k-points) and 16 s (650 k-points) on 16 vCPUs (AMD EPYC).", "r²SCAN single point (20 atoms, 324 k-points): 18 s on 16 vCPUs (AMD EPYC).", "Together these used 12 vCPU-minutes."]}}